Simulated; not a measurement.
{"material": "A free film of polar orthorhombic (Pca2₁) Hf0.5Zr0.5O2 with (111) faces, 2 layers of cations thick, at its crystal's own lattice, bare", "series": ["A free film of polar orthorhombic (Pca2₁) Hf0.5Zr0.5O2 with (111) faces, at its crystal's own lattice, bare. What changes is the thickness.", "A free film of a compound in the phase polar orthorhombic (Pca2₁) with (111) faces, 2 layers of cations thick, at its crystal's own lattice, bare. What changes is the compound.", "A free film of Hf0.5Zr0.5O2 with faces that come from the fluorite cube's {111}, 2 layers of cations thick, at its crystal's own lattice, bare. What changes is the phase and its face.", "A free film of polar orthorhombic (Pca2₁) Hf0.5Zr0.5O2 with (111) faces, 2 layers of cations thick, bare. What changes is the strain.", "A free film of polar orthorhombic (Pca2₁) Hf0.5Zr0.5O2 with (111) faces, 2 layers of cations thick, at its crystal's own lattice. What changes is what cancels the polarisation's bound charge.", "A free film of polar orthorhombic (Pca2₁) Hf0.5Zr0.5O2 with (111) faces, 2 layers of cations thick, at its crystal's own lattice, with both faces ended alike. What changes is the ending."], "method": "Plane-wave PAW DFT in VASP 6.6.1, with static nuclei and a 600 eV cutoff, on a neutral periodic film of Zr4Hf4O16 with 14 Å of vacuum and a dipole correction. It was cut from the crystal's r²SCAN+rVV10 structure (indexed on a cell of 5.248, 5.039 and 5.061 Å at 90.0°, 90.2° and 90.0°), with a face of 7.142 × 7.275 Å at 60.9°. Hf and Zr fill alternate planes, which cross the film. Energies are on a 1×2 k-mesh that is shifted off Γ. Levels are on a 2×2 one with Γ, which can miss a band's edge, and so are HSE06's energies, as differences from r²SCAN+rVV10's. One-shot HSE06 is HSE06's energy and levels on r²SCAN+rVV10's orbitals, without self-consistency. There is no vibrational energy, substrate or electrode. The learned potential PET-MAD, with an electrostatic term of ours, relaxed 524 arrangements of a face on 1 cut between the layers of cations, with the inside held, and then 10 whole films. It also relaxed 2 starts made from the forms that like films take at another thickness or strain, in a smaller cell or in a like compound, or from its own with Hf and Zr exchanged. With steps from PET-MAD, r²SCAN+rVV10 relaxed 1 structure. No larger cell was searched, and no other phase unless this film or a like one fell into it. Every atom was free, with no symmetry. The other functionals' values are single points on that structure and on its crystal's. By our own marks, a film keeps its phase if at most a twentieth of its middle layers' bonds break, as few are new, and as vectors they lie within 0.35 Å of the crystal's on average. A bond that moves by over 1.2 Å counts as broken.", "known_errors": ["r²SCAN+rVV10's bare surface energies, as means over Wulff shapes, against 17 measured on oxides, nearly all by calorimetry on powders: 28% off on average (our mark is 25%), and 7 are too large in size; the changes between them are 79% off (mark 50%), and 37 of 49 go the right way. This missed our marks. The measurements disagree too: monoclinic ZrO2 has 3.45 J/m² by its heat of solution (Radha et al., 2009), and 1.93 by that of adsorbing water (Drazin and Castro, 2015).", "r²SCAN+rVV10's shifts of the outer atoms, against 18 from diffraction on TiO2, Al2O3, MgO and ZnO: 64% off on average (our mark is 40%), and 12 are too large in size; 16 of 18 have the right sign. This missed our marks.", "The crystals' ionisation energies in HSE06, one-shot or self-consistent, against 9 from photoemission on oxides and GaN: 7% off on average (our mark is 10%), and 3 are too large in size; the changes between them are 71% off (mark 50%), and 24 of 27 go the right way. This missed our marks.", "A search with twice the effort, from another seed, found a lower form, by over 0.02 J/m², in 0 of 40 bare films that keep their phase. The largest gain was 0.00 J/m², or 0% of their mean surface energy.", "The records give the forms so found, but a film with no such start may have missed as much.", "In PBEsol, Quantum ESPRESSO's energies for each area differ from VASP's by 1.1% on average, in 82 of our bare films.", "On average over the 306 of our bare Hf0.5Zr0.5O2 films that had both, one-shot HSE06 differs from self-consistent HSE06 by 0.2% in the energy for each area, +0.05 eV (+0.6%) in the ionisation energy and +0.13 eV (+2.4%) in the gap."], "doubts": ["Some of these results are doubtful; see the notes after them."], "thickness_at_the_crystal's_density_nm": 0.59, "r²SCAN+rVV10_phase": "Of the 31 bonds that its middle has as cut, it has broken 0, and it has made 0 new. As vectors they lie 0.21 Å from the crystal's. The coordination there is 5.7. So it keeps its phase.", "energies": {"about": "The film's energy over that of its crystal, for the area of its two faces, so it's their mean.", "excess_energy_J_per_m2": {"r²SCAN+rVV10": 1.53, "r²SCAN": 1.3, "PBEsol": 1.237, "LDA": 1.474, "one-shot HSE06": 1.189, "HSE06": 1.186, "spread_as_percent_of_the_main_value": 22}, "the_compound's_usual_phase": "monoclinic (P2₁/c)", "the_film's_energy_over_that_phase's_crystal_meV_per_cation": {"r²SCAN+rVV10": 1122.2, "r²SCAN": 975.3, "PBEsol": 931.1, "LDA": 1087.5, "one-shot HSE06": 907.9, "HSE06": 906.2}, "its_own_crystal's_part_of_that_meV_per_cation": {"r²SCAN+rVV10": 38.7, "r²SCAN": 54.6, "PBEsol": 55.2, "LDA": 43.3, "one-shot HSE06": 66.1, "HSE06": 66.5}}, "r²SCAN+rVV10_stress": {"about": "The film's stress beyond its crystal's, as the mean of its two faces. It's positive where a face would shrink, and x is along the cell's first axis.", "excess_stress_N_per_m": {"xx": 3.74, "yy": 3.55, "xy": 0.13}}, "r²SCAN+rVV10_polarisation": {"the_crystal's_bound_charge_by_formal_charges": "0.87 e on each face of the cell (31 μC/cm²), positive on the bottom", "cations'_mean_shift_against_the_anions_along_x_y_and_the_normal_A": {"in_the_crystal": [0.204, -0.127, -0.16], "in_the_film's_middle": [0.188, -0.101, -0.022]}, "about_that_shift": "The film's is only rough, and can be about 0.1 Å off. It's taken from the anions that are bonded to its middle cations, so it weighs them unevenly and takes in the next layers too."}, "levels_eV": {"the_top's_vacuum_over_the_bottom's": {"r²SCAN+rVV10": 0.76, "r²SCAN": 0.76, "PBEsol": 0.7, "LDA": 0.7, "HSE06": 0.81}, "about_the_edges": "Against the vacuum beside each face. The film's own edges are its last filled and first empty levels, wherever in the film they lie. The crystal's edges are those of the bulk, placed by the mean potential at the middle layers' cations, so they leave out surface states and confinement.", "the_film's_own_edges": {"r²SCAN+rVV10": {"top": {"ionisation_energy": 7.25, "electron_affinity": 3.26}, "bottom": {"ionisation_energy": 6.5, "electron_affinity": 2.51}, "gap": 3.99}, "one-shot HSE06": {"top": {"ionisation_energy": 7.99, "electron_affinity": 2.79}, "bottom": {"ionisation_energy": 7.24, "electron_affinity": 2.04}, "gap": 5.2}, "HSE06": {"top": {"ionisation_energy": 7.96, "electron_affinity": 2.9}, "bottom": {"ionisation_energy": 7.14, "electron_affinity": 2.09}, "gap": 5.06}}, "the_crystal's_edges": {"r²SCAN+rVV10": {"top": {"ionisation_energy": 7.61, "electron_affinity": 3.07}, "bottom": {"ionisation_energy": 6.86, "electron_affinity": 2.31}, "gap": 4.55}, "one-shot HSE06": {"top": {"ionisation_energy": 8.37, "electron_affinity": 2.59}, "bottom": {"ionisation_energy": 7.61, "electron_affinity": 1.83}, "gap": 5.78}, "HSE06": {"top": {"ionisation_energy": 8.37, "electron_affinity": 2.68}, "bottom": {"ionisation_energy": 7.55, "electron_affinity": 1.87}, "gap": 5.69}}}, "r²SCAN+rVV10_structure": {"about": "Coordinations are Hoppe's effective ones, with their weighted bond lengths. An anion's charge is Bader's, with its hydrogens'. A face's anions are those down to 1.2 Å under its outer layer of cations.", "space_group_within_0.05_A": "P1", "its_cut_leaves_two_like_faces": false, "the_crystal": {"coordination": 6.8, "bond_A": 2.139, "bader_charge_e": 2.67, "anions": ["4 O on 3 cations at 2.11 Å, -1.33 e", "4 O on 4 cations at 2.18 Å, -1.35 e"]}, "layers_of_cations_from_the_top": {"coordination": [5.7, 5.6], "bond_A": [2.112, 2.114], "bader_charge_e": [2.64, 2.64]}, "spacings_between_them_A": [2.934], "their_changes_from_the_crystal's_percent": [-0.5], "each_face's_anions_and_any_foreign_ones_inside": {"top": ["2 O on 2 cations at 1.99 Å, -1.25 e", "4 O on 3 cations at 2.14 Å, -1.33 e", "2 O on 4 cations at 2.19 Å, -1.32 e"], "bottom": ["1 O on 2 cations at 2.02 Å, -1.28 e", "5 O on 3 cations at 2.16 Å, -1.34 e", "2 O on 4 cations at 2.19 Å, -1.34 e"]}, "cell_A": [[7.142, 0.0, 0.0], [3.541, 6.355, 0.0], [0.0, 0.0, 19.0]], "fractional_positions": {"O": "0.2392 0.3312 0.6327; 0.7247 0.0156 0.6230; 0.2909 0.9142 0.6126; 0.7784 0.3863 0.6090; 0.1169 0.7064 0.5749; 0.6549 0.7330 0.5429; 0.1004 0.2277 0.5218; 0.4999 0.3228 0.5202; 0.9012 0.0191 0.4817; 0.3865 0.6958 0.4646; 0.9755 0.5802 0.4618; 0.4497 0.0468 0.4552; 0.7643 0.4074 0.4022; 0.3051 0.3993 0.3795; 0.7739 0.9015 0.3749; 0.1473 0.9975 0.3673", "Hf": "0.9647 0.0474 0.5833; 0.9812 0.5081 0.5738; 0.6564 0.7284 0.4346; 0.6122 0.2192 0.4227", "Zr": "0.4476 0.0856 0.5780; 0.4504 0.6010 0.5704; 0.1276 0.2536 0.4164; 0.0990 0.7767 0.4139"}}, "notes_on_the_results": {"doubts": ["By formal charges, the crystal's polarisation and any moved ions leave over 11 μC/cm² on each face. So its energy and stress include those of the field and the changed polarisation throughout it, and aren't its faces' own.", "Its polar shift is only rough, and can be off by up to 40% of the crystal's. It's taken from its middle cations' bonded anions alone, as the film is too thin or too rearranged for their whole cages."]}, "run_times": ["a crystal's r²SCAN+rVV10 relaxation in VASP, with steps from PET-MAD, 5 runs (12 to 24 atoms): 246 to 776 s each on 16 vCPUs (AMD EPYC, Intel Xeon).", "a search of the faces with the learned potential PET-MAD, 2 runs (24 atoms): 130 to 182 s each on 16 vCPUs (AMD EPYC, Intel Xeon).", "a film's r²SCAN+rVV10 relaxation in VASP, with steps from PET-MAD (24 atoms): 508 s on 8 vCPUs (AMD EPYC).", "relaxations with the learned potential PET-MAD (24 atoms): 29 s on 8 vCPUs (Intel Xeon).", "a film's single points in VASP, in r²SCAN+rVV10, r²SCAN, PBEsol and the LDA, with Bader's charges by critic2 (24 atoms): 509 s on 8 vCPUs (AMD EPYC).", "a film's one-shot HSE06 single point in VASP, after one in r²SCAN+rVV10 (24 atoms): 212 s on 16 vCPUs (Intel Xeon).", "a film's HSE06 single point in VASP, after one in r²SCAN+rVV10 (24 atoms): 1,922 s on 16 vCPUs (AMD EPYC).", "a crystal's single points in VASP, in r²SCAN+rVV10, r²SCAN, PBEsol and the LDA, with Bader's charges by critic2 (12 atoms): 248 s on 8 vCPUs (AMD EPYC).", "a crystal's one-shot HSE06 single point in VASP, after one in r²SCAN+rVV10, 3 runs (12 atoms): 174 to 248 s each on 8 vCPUs (AMD EPYC).", "a crystal's HSE06 single point in VASP, after one in r²SCAN+rVV10, 3 runs (12 atoms): 929 to 1,592 s each on 32 vCPUs (AMD EPYC).", "a crystal's single points in VASP, in r²SCAN+rVV10, r²SCAN, PBEsol and the LDA, with Bader's charges by critic2, 2 runs (12 atoms): 169 to 322 s each on 16 vCPUs (AMD EPYC)."]}